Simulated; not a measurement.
{"formula": "FePSe", "space_group": "Pmn2_1", "property": "electric field gradients and quadrupole couplings", "method": {"name": "r²SCAN", "program": "dft", "known_error": "In our tests on 74 crystals, none a known magnet or with a U, 83 quadrupole couplings lay typically 10% from the measured ones, but small ones can be far off, and in four salts with nearly degenerate d orbitals Fe's Mössbauer splittings were mostly 1.6 to 3 times too large."}, "notes": ["The gradients are for atoms at rest. Vzz is the tensor's principal value of largest size.", "The gradients are those of the magnetic state, whose order, uneven filling of the orbitals or slight distortion can give a site a gradient or an asymmetry that the structure's symmetry forbids. Where it makes a site's atoms differ, the largest is given.", "The remaining notes are on the crystal's structure and ground state.", "r²SCAN can give a metal moments that are too large, or that the real one lacks, and can choose the wrong order."], "caution": "Some of these results are doubtful; see the notes after them.", "structure": {"cell": {"a": 3.247, "b": 4.836, "c": 5.7}, "sites": [["Fe", "2a", 0, 0.2342, 0], ["P", "2a", 0, 0.0539, 0.3605], ["Se", "2a", 0, 0.4332, 0.6214]], "relaxed_in": "r²SCAN", "starting_structure": "a calculated one from the Open Quantum Materials Database"}, "values": {"sites": {"Fe": {"Vzz_1e21_V_per_m2": -9.0, "asymmetry": 0.58, "Vzz_axis": "along its bonds to P and Se"}, "P": {"Vzz_1e21_V_per_m2": 9.62, "asymmetry": 0.7}, "Se": {"Vzz_1e21_V_per_m2": 14.6, "asymmetry": 0.11}}}, "ground_state": {"method": "r²SCAN", "program": "dft", "energy_above_hull_meV_per_atom": 77, "magnetic_order": "antiferromagnetic"}, "notes_on_the_results": {"notes": ["By Löwdin's projections, Fe's d orbitals hold 6.95 electrons, and dxy + dx²−y² − (dxz + dyz)/2 − dz² is −0.35, with z along the axis of Vzz. These counts move charge from anions to cations, so they compare only between sites with like neighbours, and to about 0.03 electron. A positive imbalance makes Vzz more positive, but uneven p orbitals, which aren't counted, often outweigh it.", "At P and Se, a coarser mesh of k-points may change the gradient by up to a quarter, or by 0.04 × 10²¹ V/m² where it is small.", "The remaining notes are on the crystal's structure and ground state.", "Another structure of this formula, one from OQMD in space group P2_1/c, lies 74 meV per atom below the crystal."]}, "run_times": {"this_property": ["r²SCAN single point with electric field gradients, 2 runs (6 atoms, spin-polarised): 41 s (2,016 k-points) and 3.5 min (4,320 k-points) on 16 vCPUs.", "r²SCAN single point (6 atoms, 924 k-points, spin-polarised): 22 s on 16 vCPUs (AMD EPYC).", "Together these used 73 vCPU-minutes."]}}